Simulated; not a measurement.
{"formula": "IrSb3", "space_group": "Im-3", "property": "relaxed structure and ground state", "method": {"name": "PBE", "program": "dft", "in_general": "The crystal is relaxed with density functional theory in a plane-wave PAW code, using PBE, a GGA functional, with spin. DFT starts from a learned potential's guess (PET-MAD or PET-OMat) where that lies near the starting structure, and from the starting structure too where the guess goes far. A few collinear magnetic orders are tried wherever a moment survives, and the relaxation keeps the starting symmetry unless such an order lowers it. All this is at 0 K, for perfectly ordered crystals, without zero-point energy, spin–orbit coupling, a Hubbard U or long-range dispersion forces."}, "values": {"volume_Å3_per_atom": 25.9, "density_g_per_cm3": 8.93, "formation_energy_eV_per_atom": -0.325, "band_gap_eV": 0.0, "magnetic_order": "none"}, "structure": {"cell": {"a": 9.394}, "sites": [["Ir", "8c", 0.25, 0.25, 0.25], ["Sb", "24g", 0, 0.1539, 0.3399]], "relaxed_in": "PBE", "starting_structure": "a measured one from the Crystallography Open Database", "before_relaxation": {"space_group": "Im-3", "cell": {"a": 9.249}, "sites": [["Ir", "8c", 0.25, 0.25, 0.25], ["Sb", "24g", 0, 0.157, 0.343]]}}, "measured": ["Measured at an unlisted temperature: a = 9.249 Å (Kjekshus and Pedersen, Acta Crystallographica 14, 1065, 1961; COD 2310426). The relaxed volume is 4.8% larger. In the measured cell, the relaxed fractional coordinates put every atom within 0.05 Å of its measured place."], "notes_on_the_results": {"notes": ["Relaxed IrSb₃: space group Im-3, 16 atoms in the primitive cell, 25.90 Å³ per atom, 8.93 g/cm³", "Neighbours: Ir has 6 Sb at 2.65 Å [octahedron, angles 85 to 95°]. Sb has 2 Ir at 2.65 Å and 2 Sb at 2.89 and 3.01 Å.", "Formation energy: −0.325 eV per atom, from fcc Ir (space group Fm-3m) and rhombohedral Sb (space group R-3m).", "Magnetism: no moments survive from a start with parallel spins.", "Band gap (PBE): none, or under 0.05 eV, as the valence and conduction bands touch or nearly do. They are at most 0.04 eV apart, and the search goes no further. The density of states at the Fermi level, averaged over about 0.1 eV, is under 0.02 per eV per atom."]}, "run_times": {"this_calculation": ["PBE single point, 4 runs (16 atoms): from 6 s (3×3×3 k-mesh, spin-polarised) to 12 s (6×6×6 k-mesh) on 4 vCPUs (AMD EPYC), summing to 34 s.", "PBE relaxation (16 atoms, 4×4×4 k-mesh, 5 steps): 10 s on 4 vCPUs (AMD EPYC).", "PBE relaxation (16 atoms, 5×5×5 k-mesh, 2 steps): 6 s on 16 vCPUs (AMD EPYC).", "PBE single point with band energies, 2 runs (16 atoms, 5×5×5 k-mesh): 7 s (bands at 2 k-points) and 16 s (bands at 35 k-points) on 4 vCPUs (AMD EPYC).", "PBE single point with band energies (16 atoms, 5×5×5 k-mesh, bands at 133 k-points): 13 s on 16 vCPUs (AMD EPYC).", "Together these used 9.5 vCPU-minutes."]}}